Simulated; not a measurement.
{"formula": "La2Al4O9", "space_group": "Pbam", "property": "Seebeck coefficient against doping and temperature", "of": {"carriers": "electrons"}, "method": {"name": "Boltzmann equation at a constant relaxation time, on r²SCAN's bands with spin–orbit coupling", "program": "The DFT code and BoltzTraP2 26.3.1", "known_error": "In our only tests with gaps over 1 eV in r²SCAN, on three oxides and TiCoSb, whose gaps reach 2.2 eV, it fell short of all 14 measured coefficients, typically by a third. Our checks add no k-points between the lines that a note describes, so a value can occasionally be off by several times what they show, above all where many bands cross near an edge, as in a supercell."}, "notes": ["Each mass is that of one parabolic band with as many electrons and the same conductivity or Seebeck coefficient.", "The values without an axis are for grains of all orientations side by side.", "While one sign of carrier conducts, the coefficient depends on how the relaxation time changes with energy, and not on its length. The second set of values has scattering in proportion to the density of states, which in doped crystals missed measurements by more, nearly always falling short, and sometimes had the wrong sign.", "The highest power factor is sought among the dopings of 10¹⁷ to 10²¹ per cm³ that give the coefficient the carriers' own sign, and leave the Fermi level within 0.5 eV of the gap.", "Doping only moves the Fermi level in the static crystal's bands, which is crude at 10²¹ per cm³. Phonon drag and polarons are left out, and whether the crystal can be so doped or so heated isn't calculated.", "The remaining notes are on the crystal's structure and ground state.", "The gap in r²SCAN is typically 20 to 30% too narrow, by our tests."], "values": {"net_doping_per_cm3": [1e+18, 1e+19, 1e+20, 1e+21], "seebeck_coefficient_microvolt_per_K": {"300 K": [-674, -477, -287, -123], "600 K": [-761, -563, -365, -170], "900 K": [-791, -592, -394, -195]}, "seebeck_coefficient_with_scattering_by_density_of_states_microvolt_per_K": {"300 K": [-552, -355, -167, -38], "600 K": [-684, -486, -290, -113], "900 K": [-749, -550, -353, -166]}, "seebeck_coefficient_by_axis_microvolt_per_K": {"a": {"300 K": [-639, -442, -252, -82], "600 K": [-725, -527, -329, -133], "900 K": [-761, -563, -364, -165]}, "b": {"300 K": [-650, -453, -261, -84], "600 K": [-724, -526, -328, -129], "900 K": [-756, -558, -359, -158]}, "c": {"300 K": [-706, -509, -318, -153], "600 K": [-786, -587, -389, -192], "900 K": [-808, -610, -411, -210]}}, "conductivity_over_relaxation_time_1e18_per_ohm_m_s": {"300 K": [0.0062, 0.061, 0.58, 4.2], "600 K": [0.0033, 0.033, 0.33, 2.8], "900 K": [0.0023, 0.023, 0.23, 2.0]}, "conductivity_over_relaxation_time_by_axis_1e18_per_ohm_m_s": {"a": {"300 K": [0.0035, 0.035, 0.32, 1.9], "600 K": [0.0014, 0.014, 0.14, 1.0], "900 K": [0.00084, 0.0084, 0.082, 0.68]}, "b": {"300 K": [0.0064, 0.063, 0.59, 3.7], "600 K": [0.0026, 0.026, 0.26, 1.9], "900 K": [0.0016, 0.015, 0.15, 1.2]}, "c": {"300 K": [0.0087, 0.086, 0.84, 7.1], "600 K": [0.0059, 0.059, 0.59, 5.4], "900 K": [0.0045, 0.045, 0.45, 4.2]}}, "fermi_level_above_the_conduction_band_bottom_eV": {"300 K": [-0.13, -0.07, -0.01, 0.06], "600 K": [-0.35, -0.23, -0.11, 0.02], "900 K": [-0.58, -0.4, -0.22, -0.03]}, "conductivity_mass_in_electron_masses": {"300 K": [4.6, 4.6, 4.9, 6.7], "600 K": [8.5, 8.5, 8.6, 10], "900 K": [12, 12, 12, 14]}, "seebeck_mass_in_electron_masses": {"300 K": [4.1, 4.1, 4.2, 4.6], "600 K": [4.0, 4.0, 4.0, 3.7], "900 K": [3.3, 3.3, 3.3, 3.1]}, "highest_power_factor_over_relaxation_time_1e10_W_per_m_K2_s": {"300 K": 7.0, "600 K": 8.2, "900 K": 7.7}, "doping_at_that_power_factor_per_cm3": {"300 K": 5e+20, "600 K": 8e+20, "900 K": 1e+21}, "seebeck_coefficient_at_that_power_factor_microvolt_per_K": {"300 K": -163, "600 K": -193, "900 K": -198}, "gap_of_these_bands_eV": 4.32}, "structure": {"cell": {"a": 7.639, "b": 8.395, "c": 5.666}, "sites": [["La", "4g", 0.1489, 0.325, 0], ["Al", "4e", 0, 0, 0.2588], ["Al", "4h", 0.1425, 0.6612, 0.5], ["O", "2d", 0, 0.5, 0.5], ["O", "4g", 0.1533, 0.0514, 0], ["O", "4h", 0.1479, 0.0727, 0.5], ["O", "8i", 0.103, 0.782, 0.2499]], "relaxed_in": "r²SCAN", "starting_structure": "a calculated one from the Materials Project"}, "ground_state": {"method": "r²SCAN", "program": "dft", "energy_above_hull_meV_per_atom": 115, "magnetic_order": "none"}, "notes_on_the_results": {"notes": ["The bands have a gap of 4.32 eV, against a gap of 4.32 eV without spin–orbit coupling. r²SCAN puts empty f bands too low and filled ones too high, so these results would be unreliable if the narrow f bands of La lay near a band edge, which this calculation doesn't tell.", "Within 0.3 eV of their bottom, the conduction bands have minima at Γ (one valley) and at Γ (one valley, 0.03 eV higher).", "The sums count the calculated bands' states within 1.2 eV of the band edges, with BoltzTraP2's limit on the Fermi function's argument (fd._FD_XMAX) set to 60. For the second set, our script finds the mean squared velocity at each energy in bins of 0.005 meV, on up to eight randomly shifted k-meshes.", "BoltzTraP2 interpolated the bands from 308 k-points that symmetry leaves distinct, and misses further points near the edges by about 1 meV. The crystal's lattice planes lie up to 8.4 Å apart, so each k-point near a band edge was put on a line of 12 across the zone, at right angles to those planes. As a check, the sums were repeated with lines of half as many, and with a Fourier series that is smoother from one line to the next, each time with other random shifts. That changes the given tables of Seebeck coefficients and conductivities by 1% or less, with a coefficient's size taken as at least 86 μV/K and at most 500."]}, "run_times": {"this_property": ["r²SCAN+SOC single point with band energies, 2 runs (30 atoms, 24 k-points): 41 s (bands at 94 k-points) and 53 s (bands at 30 k-points) on 16 vCPUs.", "r²SCAN+SOC single point with band energies, 2 runs (30 atoms, 24 k-points, bands at 115 k-points): 72 s to 11 min each on 16 vCPUs (Intel Xeon).", "BoltzTraP2, band interpolation and Boltzmann transport, 3 runs (30 atoms, 30 bands): from 32 s (161 irreducible k-points) to 34 s (308 irreducible k-points) on 4 vCPUs (AMD EPYC), summing to 1.7 min.", "BoltzTraP2, band interpolation and search for valleys (30 atoms, 30 bands, 84 irreducible k-points): 3 s on 4 vCPUs (AMD EPYC).", "Together these used 3.9 vCPU-hours."]}}